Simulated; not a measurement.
{"formula": "Ho2ReC2", "space_group": "Pnma", "property": "electric field gradients and quadrupole couplings", "method": {"name": "r²SCAN", "program": "our DFT code", "known_error": "In our tests on 74 crystals, 83 quadrupole couplings of various elements lay typically 10% from the measured ones, and within 25% four times in five, though small ones can be far off."}, "notes": ["The gradients are for atoms at rest. Vzz is the tensor's principal value of largest size. A coupling is the size of eQVzz/h, for the isotope's tabulated quadrupole moment Q (Stone, IAEA, INDC(NDS)-0833, 2021). A site's number counts its element's sites in the structure's order. The gradients are calculated with harder PAW data than usual, which can change the gradients at elements other than Re by about a tenth.", "Spin–orbit coupling is left out, which can move the gradients at and beside Re. In our tests it moved some heavy elements' by next to nothing, and Bi's in Bi₂Se₃ by over half.", "In our tests on five metals of lanthanides with 4f in the core, each relaxed in both codes, our DFT code's and VASP's gradients at atoms other than the lanthanide and Pt differed by up to a quarter, and small ones and their asymmetries by more.", "Any hyperfine field from the 4f moments of Ho is left out.", "The remaining notes are on the crystal's structure and ground state.", "Ho is calculated as trivalent, with its 4f electrons held in the core, so their moment and levels are left out. Its PAW file is pslibrary's, regenerated with an added f projector that was set by agreement with VASP.", "The ground state's values with spin–orbit coupling are our DFT code's without it, plus the changes that VASP finds in r²SCAN, since our DFT code can't add it with our PAW files that hold 4f electrons in the core."], "caution": "Some of these results are doubtful; see the notes after them.", "values": {"sites": {"Ho1": {"Vzz_1e21_V_per_m2": null}, "Ho2": {"Vzz_1e21_V_per_m2": null}, "Re": {"Vzz_1e21_V_per_m2": -45.9, "asymmetry": 0.69, "Vzz_axis": "at 21° to its shortest bond (to C)", "isotope": "187Re", "quadrupole_coupling_size_MHz": 2154, "highest_NQR_line_MHz": 600}, "C1": {"Vzz_1e21_V_per_m2": -2.55, "asymmetry": 0.46}, "C2": {"Vzz_1e21_V_per_m2": -2.78, "asymmetry": 0.85}}}, "structure": {"cell": {"a": 6.526, "b": 5.073, "c": 9.798}, "sites": [["Ho", "4c", 0.0334, 0.25, 0.216], ["Ho", "4c", 0.1793, 0.25, 0.5565], ["Re", "4c", 0.2202, 0.25, 0.8662], ["C", "4c", 0.3225, 0.25, 0.049], ["C", "4c", 0.4528, 0.25, 0.7409]], "relaxed_in": "r²SCAN", "starting_structure": "a calculated one from the Materials Project"}, "ground_state": {"method": "r²SCAN", "program": "our DFT code", "energy_above_hull_meV_per_atom": 0, "magnetic_order_without_4f_moments": "none"}, "notes_on_the_results": {"notes": ["In 10²¹ V/m², Vzz comes out as +18.7 (asymmetry 0.65) at Ho1 and +8.92 (asymmetry 0.21) at Ho2. That isn't given as a value, since the 4f electrons are frozen as a round shell, which leaves out their own gradient.", "By Löwdin's projections, Re's d orbitals hold 5.71 electrons, and dxy + dx²−y² − (dxz + dyz)/2 − dz² is +0.26, with z along the axis of Vzz. These counts move charge from anions to cations, so they compare only between sites with like neighbours, and to about 0.03 electron. A positive imbalance makes Vzz more positive, but uneven p orbitals, which aren't counted, often outweigh it.", "At C1 and C2, a coarser mesh of k-points may change the gradient by up to a quarter, or by 0.04 × 10²¹ V/m² where it is small.", "Where the asymmetry is near 1, Vzz's sign and axis say little."]}, "run_times": {"this_property": ["Our DFT code, r²SCAN single point with electric field gradients, 2 runs (20 atoms, 800 eV cutoff): 30 s (280 k-points) and 75 s (600 k-points) on 16 vCPUs (AMD EPYC).", "Our DFT code, r²SCAN single point (20 atoms, 280 k-points): 18 s on 16 vCPUs (AMD EPYC).", "Together these used 33 vCPU-minutes."]}}